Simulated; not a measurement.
{"fragment": "Nb", "formula": "Nb", "covered_by": "Si*, 15 in the cell, or 9.8 a nm²", "face": "NbSi₂(10-12)", "about": "Part of a network of reactions for the thermal atomic layer deposition of NbSi2 on itself. The slab was cut from the crystal at rev-vdW-DF2's lattice (a = 4.810, c = 6.607 Å), and is 7.6 Å thick, with its lowest 52% of atoms held and Si outermost. In rev-vdW-DF2 it had the lowest surface energy, by only 1 to 3%, of 24 endings of 6 low-index faces that aren't polar, each in its smallest cell, at chemical potentials midway between those of the film's equilibria with its two neighbouring solids. In rev-vdW-DF2's tests of this slab with Cl, CO and an adatom, a finer k-mesh than the energies' moved an energy of adsorption by up to 0.006 eV (0.5%), a wider cell (where the site was the same) by 0.01 eV (1.0%), and more held layers by 0.03 eV (2.5%), where the percentages are of those energies' mean size.", "method": "Plane-wave PAW DFT in our DFT code. rev-vdW-DF2 made the structures and vibrations, from starts that learned potentials proposed, and r²SCAN+rVV10, optB88-vdW and RPBE are single points on those structures. optB88-vdW is close kin to rev-vdW-DF2, so their agreement shows little. RPBE has no dispersion, so it binds large fragments too weakly, to the slab and to each other. A star marks what is adsorbed. Energies are electronic, with no zero-point energy unless they say so. PET-MAD ran with D3 dispersion. The slab is Nb27Si60, with its lowest 45 atoms held, in a cell of 1.53 nm² by 22.5 Å, with a dipole correction. Its k-mesh is 2×2 shifted for structures and 3×3 shifted for energies, which are extrapolated from a Gaussian smearing of 0.2 eV. Each energy had a search for lower electronic states. rev-vdW-DF2's also tested for a magnet, and the other methods have spin only where it found one. In a bond or a structure the slab's atoms are marked (s) and the layer's (l), and z is from the slab's highest atom under the layer alone. Atoms count as bonded within 1.22 times the sum of their covalent radii plus 0.1 Å, and hollows of different stacking aren't told apart. Wavenumbers are with the slab held still, so by the reduced mass the stretch of a bond to one of its atoms is too low, by up to about half where that atom is much the lighter. The layer is held still too, so the stretch of a heavy atom's bond to one of its light atoms can be several times too low. The layer serves as the surface. Its atoms stay near their places in the lowest arrangement found in which all touch the slab, and none of the slab's moves by over about 1.8 Å. Each energy is taken against that layer alone. Whatever the equation names is added to the whole layer. Whether such a layer would form, or last at a process's temperature, isn't tested here.", "the_layer_alone_in_rev-vdW-DF2": {"copies_by_their_bonds": {"Si to 1 Nb and 1 Si": 6, "Si to 1 Nb and 2 Si": 4, "Si to 2 Nb and 3 Si": 2, "Si to 2 Nb and 1 Si": 1, "Si to 2 Nb and 2 Si": 1, "Si to 1 Nb and 3 Si": 1}, "contacts_of_bonding_length_between_copies": {"Si–Si": 16}, "it_rebuilds_the_face": "It moves atoms of the slab by up to about 0.8 Å."}, "known_errors": ["Against 9 binding energies of H, O and small molecules on Ru, Rh and Ir, derived from measurements, the mean absolute error was 0.33 eV (29% of the mean size) in rev-vdW-DF2, 0.49 (43%) in r²SCAN+rVV10, 0.33 (29%) in optB88-vdW and 0.29 (25%) in RPBE. In rev-vdW-DF2, all of them were too strong. RPBE's error is mostly that of NH₃ and two alkanes, which it binds too weakly or not at all. In rev-vdW-DF2, 7 differences between them of over 0.2 eV (0.61 on average) were 25% off, and 100% had the right sign. So rev-vdW-DF2 missed our pass mark (0.2 eV and 25%, with differences under 50% off and 85% right in sign). Trends between faces are barely tested. No measured case had a halogen, a precursor or a large ligand, or was on Mo or a compound.", "That check is of clean faces. Among spectators only two values were checked, water's binding among O on Ru and CO's barrier to burning among O on Rh (with 0.44 of a layer, against the measured 0.5), and the mean absolute error was 0.18 eV (20% of the mean size) in rev-vdW-DF2, 0.33 (37%) in r²SCAN+rVV10, 0.18 (21%) in optB88-vdW and 0.27 (30%) in RPBE. These are too few for a pass.", "A lower arrangement may exist. A fragment that is no step's reactant has seldom had such a start.", "Of 161 random states and tops on covered faces, a search twice as long from another seed found one lower by over 0.1 eV for 29 (18%), by 1.12 eV at most, and only a higher one for 25. It found one for 1 of the 2 that had none.", "In 14 random cases with no spin in the narrower cells, VASP's r²SCAN+rVV10 gave the saddles' heights over their two ends within 0.008 eV of this program's on average (1.0% of their mean size), and 0.04 eV at worst."], "search": "The learned potential PET-MAD relaxed 32 starts. Another learned potential relaxed the lowest again, with more starts. DFT relaxed 2 of the proposed structures.", "reaction": "Nb(solid) → Nb*", "its_energy_eV": {"covered": {"rev-vdW-DF2": -0.92, "r²SCAN+rVV10": -1.12, "optB88-vdW": -0.73, "RPBE": -1.02, "range": "0.39 eV, 41% of their mean size (0.39 eV without RPBE)", "signs": "agree"}, "clean": {"rev-vdW-DF2": 0.3, "r²SCAN+rVV10": -0.05, "optB88-vdW": 0.34, "RPBE": 0.16}}, "rise_from_the_clean_face_eV": {"rev-vdW-DF2": -1.22, "r²SCAN+rVV10": -1.07, "optB88-vdW": -1.07, "RPBE": -1.18, "range": "0.15 eV, 13% of their mean size (0.15 eV without RPBE)", "signs": "agree"}, "in_rev-vdW-DF2": {"bonded": "Nb to 2 Nb and 7 Si", "bonded_on_the_clean_face": "Nb to 3 Nb and 6 Si", "bonds_to_the_slab_Å": {"Nb1–Si(s)": [2.54, 2.56, 2.57, 2.65, 2.75], "Nb1–Si(l)": [2.72, 2.77], "Nb1–Nb(s)": [3.11, 3.24]}, "bader_charge_e": 0.79, "work_function_eV": {"the_layer_alone": 4.77, "with_it": 4.71}, "wavenumbers_cm-1": "179 192 196", "structure_Å": "Nb1 0.00 0.00 0.82; Si(s) -0.07 0.09 -1.74; Nb(s) -2.46 -0.93 -0.84; Nb(s) 0.65 2.71 -0.83; Si(s) 1.75 -1.42 -0.77; Si(s) -0.35 -2.42 0.03; Si(s) 2.36 1.01 0.14; Si(s) -1.69 1.56 -0.23; Si(l) -1.08 2.26 2.01; Si(l) -1.97 -1.56 1.87"}, "doubts": ["Some of these results are doubtful; see the notes after them."], "notes_on_the_results": {"doubts": ["Nb* moves distant atoms of the slab or the layer by up to 0.57 Å, so its energy may include a change of the face itself.", "Nb* on the clean face moves an atom of the slab by 0.81 Å, so it doesn't simply lie on the face as that was cut."]}, "run_times": ["a search for a fragment's layers with the learned potential PET-MAD (120 atoms): 4,608 s on 16 vCPUs (AMD EPYC).", "anneals by molecular dynamics, and relaxations with a learned potential, and not DFT (102 atoms): 87 s on one shared H100.", "relaxations with a learned potential, and not DFT, 2 runs (102 to 103 atoms): 1 to 10 s each on one shared H100.", "rev-vdW-DF2 relaxation of a slab in our DFT code, 7 runs (102 to 103 atoms): 68 to 335 s each on 16 vCPUs (AMD EPYC, Intel Xeon).", "rev-vdW-DF2 single point on a slab in our DFT code, with a search for lower electronic states, 4 runs (102 to 103 atoms): 21 to 357 s each on 16 vCPUs (AMD EPYC).", "a search for a fragment's poses with the learned potential PET-MAD (103 atoms): 168 s on 16 vCPUs (Intel Xeon).", "r²SCAN+rVV10 single point on a slab in our DFT code, with a search for lower electronic states, 2 runs (102 to 103 atoms): 249 to 267 s each on 16 vCPUs (Intel Xeon).", "optB88-vdW single point on a slab in our DFT code, with a search for lower electronic states, 2 runs (102 to 103 atoms): 40 to 124 s each on 16 vCPUs (AMD EPYC, Intel Xeon).", "RPBE single point on a slab in our DFT code, with a search for lower electronic states, 2 runs (102 to 103 atoms): 29 to 50 s each on 16 vCPUs (AMD EPYC).", "rev-vdW-DF2 force constants of an adsorbate by finite differences in our DFT code (103 atoms): 173 s on 16 vCPUs (Intel Xeon)."]}